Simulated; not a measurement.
{"formula": "PdRuO4", "space_group": "Cmmm", "property": "orbital make-up of the electronic states", "method": {"name": "r²SCAN, with Löwdin's projections of the states", "program": "our DFT code", "known_error": "In our tests on 61 crystals, our DFT code and VASP agreed within 0.05 eV on a centre and 1 point on a share nine times in ten, but another choice of orbitals often changes a share by 10 to 60% of itself, and typically moves a centre by 0.1 eV, or by 0.3 for an early metal's d and 0.7 for a metal's p."}, "notes": ["Our DFT code projects the states on free atoms' orbitals, made orthogonal by Löwdin's method, and our own script averages over energy, so counts and shares are approximate.", "A shell's centre is the mean energy of the middle 80% of its filled states, over all its element's atoms, and its marks are the means around their 10% and 90% points. Its count includes its share of the bonds, so a formally empty shell has one too.", "What a shell has below the lowest energy that is counted, as in the 2s bands of N, O and F, is left out, so its count can be short.", "Energies are from the Fermi level, and states are counted down to −12 eV. A shell may have gaps between its marks, so its centre is a mean and needn't be a level. Weight in a distant band can pull a mark far out, and the centre too.", "Densities of states are of both spins, and are converged to about 5%, except beside narrow peaks and in dips. Those at the Fermi level are averaged over about 0.1 eV, so beside a steep edge they take in its tail.", "The rest of the states lies in shells that aren't named, such as most elements' outer s, or in no orbital, as between the atoms. Most metals' empty p shells aren't projected on, so their neighbours' counts and shares take in part of that weight.", "The remaining notes are on the crystal's structure and ground state.", "Without a U, r²SCAN can turn an insulating oxide or halide with moments into a metal.", "r²SCAN can give a metal moments that are too large, or that the real one lacks, and can choose the wrong order."], "caution": "The crystal's structure or ground state is in some doubt; see the notes after the results.", "structure": {"cell": {"a": 6.417, "b": 6.397, "c": 3.11}, "sites": [["Pd", "2a", 0, 0, 0], ["Ru", "2c", 0.5, 0, 0.5], ["O", "4h", 0.1975, 0, 0.5], ["O", "4i", 0, 0.3119, 0]], "relaxed_in": "r²SCAN", "starting_structure": "a calculated one from the Open Quantum Materials Database"}, "values": {"filled_shells": {"Pd 4d": {"electrons_per_atom": 7.9, "centre_eV": -4.44, "lower_mark_eV": -7.4, "upper_mark_eV": -1.6}, "Ru 4d": {"electrons_per_atom": 5.8, "centre_eV": -3.65, "lower_mark_eV": -7.4, "upper_mark_eV": -0.5}, "O 2p": {"electrons_per_atom": 4.8, "centre_eV": -4.43, "lower_mark_eV": -7.4, "upper_mark_eV": -1.3}}, "states_at_the_fermi_level_per_eV_per_atom": 0.3, "mean_states_per_eV_per_atom_in_ranges_from_the_fermi_level": {"−1.5 to 0 eV": 0.55, "−0.3 to 0 eV": 0.54, "0 to 0.3 eV": 0.24, "0 to 1.5 eV": 0.46}, "shares_at_the_fermi_level_percent": {"Ru 4d": 36, "O 2p": 36, "Pd 4d": 21, "the rest": 7}, "states_at_the_fermi_level_per_eV_per_atom_of_its_element": {"Pd 4d": 0.37, "Ru 4d": 0.65, "O 2p": 0.16}}, "ground_state": {"method": "r²SCAN", "program": "our DFT code", "energy_above_hull_meV_per_atom": 0, "magnetic_order": "antiferromagnetic"}, "notes_on_the_results": {"notes": ["Within 1.5 eV of the Fermi level the density of states, per eV and atom and averaged over about 0.1 eV, is highest (1.05) at +1.30 eV. Within 1.5 eV of the Fermi level it is lowest (0.22) at +0.15 eV.", "The remaining notes are on the crystal's structure and ground state.", "The ground state leaves out spin–orbit coupling, which is strong on Ru, and can change or remove the moments, and with them the order and any gap."]}, "run_times": {"this_property": ["Our DFT code, r²SCAN single point with density of states (12 atoms, 8×8×8 k-mesh, 15×15×15 k-mesh for the density of states, spin-polarised): 46 s on 16 vCPUs (AMD EPYC)."]}}